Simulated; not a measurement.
{"series": "Core levels after adsorption of triazole on the metals, nitrides and oxides that meet in selective deposition", "what_changes": "the surface", "about": "These values are gathered from the members' own records, and the series may have further members that aren't given here. A pair of members is compared in the methods that have both. The methods disagree on it if two put it in opposite orders, each by more than any stated margin, and it's otherwise too close to tell if one is within that margin. Signs are counted likewise. A percentage is null where the mean size is within the margin. Agreement between methods doesn't show that they're right.", "quantities": [{"quantity": "N 1s binding energy from the Fermi level, in eV", "methods_and_checks": ["Plane-wave PAW DFT in VASP 6.6.1, as the difference of total energies with and without a core hole, corrected on a surface for the hole's periodic images. Each functional takes the same structure, which r²SCAN+rVV10 in our DFT code relaxed, mostly from a learned potential's proposal. Each element's binding energies are tied to one measured line, so the functionals' agreement on their size shows little, and it's their changes between members that test them. The runs have a frozen core, and on our test molecules r²SCAN's 2p shifts of Al, Si, P and S were on average 6 to 7% larger than all-electron PySCF's, by up to 0.6 eV, and some metals' were off by as large a share or more. A small shift whose initial- and final-state parts nearly cancel can be off by a larger one. A member with unlike atoms of an element gives the sort that its note names. Unless the quantity names an element, that atom can be of another element from one member to the next, as the one that binds comes first. Outside metals each face has its own zero, its vacuum level, so a change of binding energy between faces includes that of their potentials, and spectra wouldn't show it as it stands. Members can differ in their site and coverage, and their own records have the known errors."], "members": [{"member": "bare Cu(111)", "note": "1s of N in triazole, bonded to C and N, and to Cu of the surface; its sort is unchecked against measurements", "r²SCAN": 400.28, "RPBE": 400.2, "PBEsol": 400.33}, {"member": "bare Co(0001)", "note": "1s of N in triazole, bonded to C and N, and to Co of the surface; its sort is unchecked against measurements", "r²SCAN": 400.16, "RPBE": 400.13, "PBEsol": 400.28}, {"member": "bare Ru(0001)", "note": "1s of N in triazole, bonded to H, C and N, and to Ru of the surface; its sort is unchecked against measurements", "r²SCAN": 400.61, "RPBE": 400.61, "PBEsol": 400.72}, {"member": "Ru(0001), with a quarter layer of O in hcp hollows (2×2)", "note": "1s of N in triazole, bonded to C and N, and to Ru of the surface; its sort is unchecked against measurements", "r²SCAN": 400.08, "RPBE": 400.03, "PBEsol": 400.16}, {"member": "bare Mo(110)", "note": "1s of N in triazole, bonded to H, N and C, and to Mo of the surface; its sort is unchecked against measurements", "r²SCAN": 400.46, "RPBE": 400.46, "PBEsol": 400.58}, {"member": "Mo(110), with half a layer of O in threefold hollows (2×1)", "note": "1s of N in triazole, bonded to C and N, and to Mo of the surface; its sort is unchecked against measurements", "r²SCAN": 400.3, "RPBE": 400.21, "PBEsol": 400.36}, {"member": "bare W(110)", "note": "1s of N in triazole, bonded to H, N and C, and to W of the surface; its sort is unchecked against measurements", "r²SCAN": 400.52, "RPBE": 400.54, "PBEsol": 400.66}, {"member": "bare TiN(100)", "note": "1s of N in triazole, bonded to C and N, and to Ti of the surface; its sort is unchecked against measurements", "r²SCAN": 400.44, "RPBE": 400.3, "PBEsol": 400.48}]}, {"quantity": "shift from free triazole's N bonded to C and N, in eV", "methods_and_checks": ["Plane-wave PAW DFT in VASP 6.6.1, as the difference of total energies with and without a core hole, corrected on a surface for the hole's periodic images. Each functional takes the same structure, which r²SCAN+rVV10 in our DFT code relaxed, mostly from a learned potential's proposal. Each element's binding energies are tied to one measured line, so the functionals' agreement on their size shows little, and it's their changes between members that test them. The runs have a frozen core, and on our test molecules r²SCAN's 2p shifts of Al, Si, P and S were on average 6 to 7% larger than all-electron PySCF's, by up to 0.6 eV, and some metals' were off by as large a share or more. A small shift whose initial- and final-state parts nearly cancel can be off by a larger one. A member with unlike atoms of an element gives the sort that its note names. Unless the quantity names an element, that atom can be of another element from one member to the next, as the one that binds comes first. Outside metals each face has its own zero, its vacuum level, so a change of binding energy between faces includes that of their potentials, and spectra wouldn't show it as it stands. Members can differ in their site and coverage, and their own records have the known errors."], "members": [{"member": "bare Cu(111)", "note": "1s of N in triazole, bonded to C and N, and to Cu of the surface; counted from free triazole's N bonded to C and N; its sort is unchecked against measurements", "r²SCAN": -0.66, "RPBE": -0.89, "PBEsol": -0.66}, {"member": "bare Co(0001)", "note": "1s of N in triazole, bonded to C and N, and to Co of the surface; counted from free triazole's N bonded to C and N; its sort is unchecked against measurements", "r²SCAN": -0.62, "RPBE": -0.79, "PBEsol": -0.53}, {"member": "bare Ru(0001)", "note": "1s of N in triazole, bonded to C and N, and to Ru of the surface; counted from free triazole's N bonded to C and N; its sort is unchecked against measurements", "r²SCAN": -1.87, "RPBE": -1.96, "PBEsol": -1.72}, {"member": "Ru(0001), with a quarter layer of O in hcp hollows (2×2)", "note": "1s of N in triazole, bonded to C and N, and to Ru of the surface; counted from free triazole's N bonded to C and N; its sort is unchecked against measurements", "r²SCAN": -0.51, "RPBE": -0.65, "PBEsol": -0.45}, {"member": "bare Mo(110)", "note": "1s of N in triazole, bonded to C and N, and to Mo of the surface; counted from free triazole's N bonded to C and N; its sort is unchecked against measurements", "r²SCAN": -2.45, "RPBE": -2.54, "PBEsol": -2.3}, {"member": "Mo(110), with half a layer of O in threefold hollows (2×1)", "note": "1s of N in triazole, bonded to C and N, and to Mo of the surface; counted from free triazole's N bonded to C and N; its sort is unchecked against measurements", "r²SCAN": -0.4, "RPBE": -0.58, "PBEsol": -0.4}, {"member": "bare W(110)", "note": "1s of N in triazole, bonded to C and N, and to W of the surface; counted from free triazole's N bonded to C and N; its sort is unchecked against measurements", "r²SCAN": -2.14, "RPBE": -2.26, "PBEsol": -2.08}, {"member": "bare TiN(100)", "note": "1s of N in triazole, bonded to C and N, and to Ti of the surface; counted from free triazole's N bonded to C and N; its sort is unchecked against measurements", "r²SCAN": -2.65, "RPBE": -2.78, "PBEsol": -2.52}, {"member": "hydroxylated α-Al₂O₃(0001), with 15.3 bridging OH per nm²", "note": "1s of N in triazole (which has no bond to the surface), bonded to C and N; counted from free triazole's N bonded to C and N", "r²SCAN": -1.39, "HSE06": -1.41, "PBEsol": -1.4}, {"member": "hydroxylated monoclinic HfO₂(-111), with 2.3 terminal OH and 2.3 bridging OH per nm²", "note": "1s of N in triazole, bonded to C and N, and to Hf of the surface; counted from free triazole's N bonded to C and N; its sort is unchecked against measurements", "r²SCAN": -0.36, "HSE06": -0.35, "PBEsol": -0.42}, {"member": "amorphous SiO₂ with 4.1 OH per nm²", "note": "1s of N in triazole (which has no bond to the surface), bonded to C and N; counted from free triazole's N bonded to C and N; its sort is unchecked against measurements", "r²SCAN": 0.2, "HSE06": 0.16, "PBEsol": 0.16}, {"member": "α-cristobalite SiO₂(101) with 4.9 single silanols per nm²", "note": "1s of N in triazole (which has no bond to the surface), bonded to C and N; counted from free triazole's N bonded to C and N; its sort is unchecked against measurements", "r²SCAN": 0.36, "HSE06": 0.34, "PBEsol": 0.33}, {"member": "amorphous SiO₂ with 4.1 Si–CH₃ per nm²", "note": "1s of N in triazole (which has no bond to the surface), bonded to C and N; counted from free triazole's N bonded to C and N; its sort is unchecked against measurements", "r²SCAN": -1.71, "HSE06": -1.77, "PBEsol": -1.79}, {"member": "α-cristobalite SiO₂(101) with 2.4 OSiMe₃ and 2.4 OH per nm²", "note": "1s of N in triazole (which has no bond to the surface), bonded to C and N; counted from free triazole's N bonded to C and N; its sort is unchecked against measurements", "r²SCAN": -0.89, "HSE06": -0.93, "PBEsol": -0.93}], "agreement": {"margin": 0.1, "all methods": {"on_each_member's_sign": {"agree": 14, "disagree": 0}, "on_each_pair's_order": {"agree": 85, "disagree": 0, "too_close_to_tell": 6}}, "PBEsol against r²SCAN": {"on_each_member's_sign": {"agree": 14, "disagree": 0}, "on_each_pair's_order": {"agree": 85, "disagree": 0, "too_close_to_tell": 6}, "mean_difference": 0.0271, "mean_absolute_difference_as_percent_of_the_mean_size": 5.6, "mean_absolute_difference_in_changes_between_members_as_percent_of_their_mean_size": 8.1}, "RPBE against r²SCAN": {"on_each_member's_sign": {"agree": 8, "disagree": 0}, "on_each_pair's_order": {"agree": 26, "disagree": 0, "too_close_to_tell": 2}, "mean_difference": -0.144, "mean_absolute_difference_as_percent_of_the_mean_size": 10.2, "mean_absolute_difference_in_changes_between_members_as_percent_of_their_mean_size": 5.1}, "HSE06 against r²SCAN": {"on_each_member's_sign": {"agree": 6, "disagree": 0}, "on_each_pair's_order": {"agree": 15, "disagree": 0}, "mean_difference": -0.0283, "mean_absolute_difference_as_percent_of_the_mean_size": 3.9, "mean_absolute_difference_in_changes_between_members_as_percent_of_their_mean_size": 2.7}}}, {"quantity": "C 1s binding energy from the Fermi level, in eV", "methods_and_checks": ["Plane-wave PAW DFT in VASP 6.6.1, as the difference of total energies with and without a core hole, corrected on a surface for the hole's periodic images. Each functional takes the same structure, which r²SCAN+rVV10 in our DFT code relaxed, mostly from a learned potential's proposal. Each element's binding energies are tied to one measured line, so the functionals' agreement on their size shows little, and it's their changes between members that test them. The runs have a frozen core, and on our test molecules r²SCAN's 2p shifts of Al, Si, P and S were on average 6 to 7% larger than all-electron PySCF's, by up to 0.6 eV, and some metals' were off by as large a share or more. A small shift whose initial- and final-state parts nearly cancel can be off by a larger one. A member with unlike atoms of an element gives the sort that its note names. Unless the quantity names an element, that atom can be of another element from one member to the next, as the one that binds comes first. Outside metals each face has its own zero, its vacuum level, so a change of binding energy between faces includes that of their potentials, and spectra wouldn't show it as it stands. Members can differ in their site and coverage, and their own records have the known errors."], "members": [{"member": "bare Cu(111)", "note": "1s of C in triazole, bonded to H and 2 N; the mean of 1 at 286.11 and 1 at 286.56 in r²SCAN; its own record has a doubt; its sort is unchecked against measurements", "r²SCAN": 286.33, "RPBE": 286.21, "PBEsol": 286.27}, {"member": "bare Co(0001)", "note": "1s of C in triazole, bonded to H and 2 N; the mean of 1 at 285.85 and 1 at 286.35 in r²SCAN; its own record has a doubt; its sort is unchecked against measurements", "r²SCAN": 286.1, "RPBE": 285.97, "PBEsol": 286.03}, {"member": "bare Ru(0001)", "note": "1s of C in triazole, bonded to H and 2 N, and to Ru of the surface; its sort is unchecked against measurements", "r²SCAN": 285.77, "RPBE": 285.71, "PBEsol": 285.82}, {"member": "Ru(0001), with a quarter layer of O in hcp hollows (2×2)", "note": "1s of C in triazole, bonded to H and 2 N; the mean of 1 at 285.56 and 1 at 286.12 in r²SCAN; its sort is unchecked against measurements", "r²SCAN": 285.84, "RPBE": 285.75, "PBEsol": 285.8}, {"member": "bare Mo(110)", "note": "1s of C in triazole, bonded to H and 2 N, and to 2 Mo of the surface; its sort is unchecked against measurements", "r²SCAN": 285.81, "RPBE": 285.83, "PBEsol": 285.96}, {"member": "Mo(110), with half a layer of O in threefold hollows (2×1)", "note": "1s of C in triazole, bonded to H and 2 N; the mean of 1 at 285.81 and 1 at 286.24 in r²SCAN; its sort is unchecked against measurements", "r²SCAN": 286.02, "RPBE": 285.9, "PBEsol": 285.97}, {"member": "bare W(110)", "note": "1s of C in triazole, bonded to H and 2 N, and to 2 W of the surface; its sort is unchecked against measurements", "r²SCAN": 285.95, "RPBE": 285.97, "PBEsol": 286.1}, {"member": "bare TiN(100)", "note": "1s of C in triazole, bonded to H and 2 N; the mean of 1 at 286.52 and 1 at 286.74 in r²SCAN; its own record has a doubt; its sort is unchecked against measurements", "r²SCAN": 286.63, "RPBE": 286.49, "PBEsol": 286.59}], "agreement": {"margin": 0.1, "all methods": {"on_each_member's_sign": {"agree": 8, "disagree": 0}, "on_each_pair's_order": {"agree": 20, "disagree": 0, "too_close_to_tell": 8}}, "RPBE against r²SCAN": {"on_each_member's_sign": {"agree": 8, "disagree": 0}, "on_each_pair's_order": {"agree": 21, "disagree": 0, "too_close_to_tell": 7}, "mean_difference": -0.0775, "mean_absolute_difference_as_percent_of_the_mean_size": 0.0, "mean_absolute_difference_in_changes_between_members_as_percent_of_their_mean_size": 22.0}, "PBEsol against r²SCAN": {"on_each_member's_sign": {"agree": 8, "disagree": 0}, "on_each_pair's_order": {"agree": 20, "disagree": 0, "too_close_to_tell": 8}, "mean_difference": 0.0113, "mean_absolute_difference_as_percent_of_the_mean_size": 0.0, "mean_absolute_difference_in_changes_between_members_as_percent_of_their_mean_size": 30.5}}}, {"quantity": "shift from free triazole's C bonded to H and 2 N, in eV", "methods_and_checks": ["Plane-wave PAW DFT in VASP 6.6.1, as the difference of total energies with and without a core hole, corrected on a surface for the hole's periodic images. Each functional takes the same structure, which r²SCAN+rVV10 in our DFT code relaxed, mostly from a learned potential's proposal. Each element's binding energies are tied to one measured line, so the functionals' agreement on their size shows little, and it's their changes between members that test them. The runs have a frozen core, and on our test molecules r²SCAN's 2p shifts of Al, Si, P and S were on average 6 to 7% larger than all-electron PySCF's, by up to 0.6 eV, and some metals' were off by as large a share or more. A small shift whose initial- and final-state parts nearly cancel can be off by a larger one. A member with unlike atoms of an element gives the sort that its note names. Unless the quantity names an element, that atom can be of another element from one member to the next, as the one that binds comes first. Outside metals each face has its own zero, its vacuum level, so a change of binding energy between faces includes that of their potentials, and spectra wouldn't show it as it stands. Members can differ in their site and coverage, and their own records have the known errors."], "members": [{"member": "bare Cu(111)", "note": "1s of C in triazole, bonded to H and 2 N; the mean of 1 at -1.16 and 1 at -1.35 in r²SCAN; counted from free triazole's C bonded to H and 2 N (the one at 292.12 eV in r²SCAN, 1.32 and 1.36 Å from its heavy neighbours) and free triazole's C bonded to H and 2 N (the one at 292.76 eV in r²SCAN, 1.32 and 1.34 Å from its heavy neighbours); its own record has a doubt; its sort is unchecked against measurements", "r²SCAN": -1.26, "RPBE": -1.46, "PBEsol": -1.27}, {"member": "bare Co(0001)", "note": "1s of C in triazole, bonded to H and 2 N; the mean of 1 at -1.26 and 1 at -1.39 in r²SCAN; counted from free triazole's C bonded to H and 2 N (the one at 292.12 eV in r²SCAN, 1.32 and 1.36 Å from its heavy neighbours) and free triazole's C bonded to H and 2 N (the one at 292.76 eV in r²SCAN, 1.32 and 1.34 Å from its heavy neighbours); its own record has a doubt; its sort is unchecked against measurements", "r²SCAN": -1.33, "RPBE": -1.53, "PBEsol": -1.33}, {"member": "bare Ru(0001)", "note": "1s of C in triazole, bonded to H and 2 N, and to Ru of the surface; counted from free triazole's C bonded to H and 2 N (the one at 292.12 eV in r²SCAN, 1.32 and 1.36 Å from its heavy neighbours); its sort is unchecked against measurements. Of its like atoms that share a line, only the one with the hole gives the shift. They differ in the gas, so a step to another member can include a change of atom.", "r²SCAN": -1.3, "RPBE": -1.4, "PBEsol": -1.16}, {"member": "Ru(0001), with a quarter layer of O in hcp hollows (2×2)", "note": "1s of C in triazole, bonded to H and 2 N; the mean of 1 at -1.35 and 1 at -1.43 in r²SCAN; counted from free triazole's C bonded to H and 2 N (the one at 292.12 eV in r²SCAN, 1.32 and 1.36 Å from its heavy neighbours) and free triazole's C bonded to H and 2 N (the one at 292.76 eV in r²SCAN, 1.32 and 1.34 Å from its heavy neighbours); its sort is unchecked against measurements", "r²SCAN": -1.39, "RPBE": -1.51, "PBEsol": -1.36}, {"member": "bare Mo(110)", "note": "1s of C in triazole, bonded to H and 2 N, and to 2 Mo of the surface; counted from free triazole's C bonded to H and 2 N (the one at 292.76 eV in r²SCAN, 1.32 and 1.34 Å from its heavy neighbours); its sort is unchecked against measurements", "r²SCAN": -2.32, "RPBE": -2.32, "PBEsol": -2.07}, {"member": "Mo(110), with half a layer of O in threefold hollows (2×1)", "note": "1s of C in triazole, bonded to H and 2 N; the mean of 1 at -1.21 and 1 at -1.43 in r²SCAN; counted from free triazole's C bonded to H and 2 N (the one at 292.12 eV in r²SCAN, 1.32 and 1.36 Å from its heavy neighbours) and free triazole's C bonded to H and 2 N (the one at 292.76 eV in r²SCAN, 1.32 and 1.34 Å from its heavy neighbours); its sort is unchecked against measurements", "r²SCAN": -1.32, "RPBE": -1.48, "PBEsol": -1.34}, {"member": "bare W(110)", "note": "1s of C in triazole, bonded to H and 2 N, and to 2 W of the surface; counted from free triazole's C bonded to H and 2 N (the one at 292.76 eV in r²SCAN, 1.32 and 1.34 Å from its heavy neighbours); its sort is unchecked against measurements", "r²SCAN": -1.9, "RPBE": -1.93, "PBEsol": -1.75}, {"member": "bare TiN(100)", "note": "1s of C in triazole, bonded to H and 2 N; the mean of 1 at -2.89 and 1 at -3.31 in r²SCAN; counted from free triazole's C bonded to H and 2 N (the one at 292.12 eV in r²SCAN, 1.32 and 1.36 Å from its heavy neighbours) and free triazole's C bonded to H and 2 N (the one at 292.76 eV in r²SCAN, 1.32 and 1.34 Å from its heavy neighbours); its own record has a doubt; its sort is unchecked against measurements", "r²SCAN": -3.1, "RPBE": -3.17, "PBEsol": -2.97}, {"member": "hydroxylated α-Al₂O₃(0001), with 15.3 bridging OH per nm²", "note": "1s of C in triazole (which has no bond to the surface), bonded to H and 2 N; the mean of 1 at -1.28 and 1 at -1.49 in r²SCAN; counted from free triazole's C bonded to H and 2 N (the one at 292.12 eV in r²SCAN, 1.32 and 1.36 Å from its heavy neighbours) and free triazole's C bonded to H and 2 N (the one at 292.76 eV in r²SCAN, 1.32 and 1.34 Å from its heavy neighbours)", "r²SCAN": -1.38, "HSE06": -1.39, "PBEsol": -1.42}, {"member": "hydroxylated monoclinic HfO₂(-111), with 2.3 terminal OH and 2.3 bridging OH per nm²", "note": "1s of C in triazole, bonded to H and 2 N; the mean of 1 at -0.48 and 1 at -0.67 in r²SCAN; counted from free triazole's C bonded to H and 2 N (the one at 292.12 eV in r²SCAN, 1.32 and 1.36 Å from its heavy neighbours) and free triazole's C bonded to H and 2 N (the one at 292.76 eV in r²SCAN, 1.32 and 1.34 Å from its heavy neighbours); its sort is unchecked against measurements", "r²SCAN": -0.58, "HSE06": -0.54, "PBEsol": -0.66}, {"member": "amorphous SiO₂ with 4.1 OH per nm²", "note": "1s of C in triazole (which has no bond to the surface), bonded to H and 2 N; the mean of 1 at 0.23 and 1 at 0.12 in r²SCAN; counted from free triazole's C bonded to H and 2 N (the one at 292.12 eV in r²SCAN, 1.32 and 1.36 Å from its heavy neighbours) and free triazole's C bonded to H and 2 N (the one at 292.76 eV in r²SCAN, 1.32 and 1.34 Å from its heavy neighbours); its sort is unchecked against measurements", "r²SCAN": 0.17, "HSE06": 0.17, "PBEsol": 0.11}, {"member": "α-cristobalite SiO₂(101) with 4.9 single silanols per nm²", "note": "1s of C in triazole (which has no bond to the surface), bonded to H and 2 N; the mean of 1 at 0.42 and 1 at 0.21 in r²SCAN; counted from free triazole's C bonded to H and 2 N (the one at 292.12 eV in r²SCAN, 1.32 and 1.36 Å from its heavy neighbours) and free triazole's C bonded to H and 2 N (the one at 292.76 eV in r²SCAN, 1.32 and 1.34 Å from its heavy neighbours); its sort is unchecked against measurements", "r²SCAN": 0.31, "HSE06": 0.32, "PBEsol": 0.26}, {"member": "amorphous SiO₂ with 4.1 Si–CH₃ per nm²", "note": "1s of C in triazole (which has no bond to the surface), bonded to H and 2 N; the mean of 1 at -1.63 and 1 at -1.72 in r²SCAN; counted from free triazole's C bonded to H and 2 N (the one at 292.12 eV in r²SCAN, 1.32 and 1.36 Å from its heavy neighbours) and free triazole's C bonded to H and 2 N (the one at 292.76 eV in r²SCAN, 1.32 and 1.34 Å from its heavy neighbours); its sort is unchecked against measurements", "r²SCAN": -1.68, "HSE06": -1.71, "PBEsol": -1.76}, {"member": "α-cristobalite SiO₂(101) with 2.4 OSiMe₃ and 2.4 OH per nm²", "note": "1s of C in triazole (which has no bond to the surface), bonded to H and 2 N; the mean of 1 at -0.89 and 1 at -1.05 in r²SCAN; counted from free triazole's C bonded to H and 2 N (the one at 292.12 eV in r²SCAN, 1.32 and 1.36 Å from its heavy neighbours) and free triazole's C bonded to H and 2 N (the one at 292.76 eV in r²SCAN, 1.32 and 1.34 Å from its heavy neighbours); its sort is unchecked against measurements", "r²SCAN": -0.97, "HSE06": -0.98, "PBEsol": -1.02}], "agreement": {"margin": 0.1, "all methods": {"on_each_member's_sign": {"agree": 14, "disagree": 0}, "on_each_pair's_order": {"agree": 76, "disagree": 0, "too_close_to_tell": 15}}, "PBEsol against r²SCAN": {"on_each_member's_sign": {"agree": 14, "disagree": 0}, "on_each_pair's_order": {"agree": 76, "disagree": 0, "too_close_to_tell": 15}, "mean_difference": 0.0221, "mean_absolute_difference_as_percent_of_the_mean_size": 5.7, "mean_absolute_difference_in_changes_between_members_as_percent_of_their_mean_size": 11.6}, "RPBE against r²SCAN": {"on_each_member's_sign": {"agree": 8, "disagree": 0}, "on_each_pair's_order": {"agree": 18, "disagree": 0, "too_close_to_tell": 10}, "mean_difference": -0.11, "mean_absolute_difference_as_percent_of_the_mean_size": 6.3, "mean_absolute_difference_in_changes_between_members_as_percent_of_their_mean_size": 12.8}, "HSE06 against r²SCAN": {"on_each_member's_sign": {"agree": 6, "disagree": 0}, "on_each_pair's_order": {"agree": 15, "disagree": 0}, "mean_difference": 0.0, "mean_absolute_difference_as_percent_of_the_mean_size": 2.0, "mean_absolute_difference_in_changes_between_members_as_percent_of_their_mean_size": 2.8}}}, {"quantity": "shift from free triazole's N bonded to H, C and N, in eV", "methods_and_checks": ["Plane-wave PAW DFT in VASP 6.6.1, as the difference of total energies with and without a core hole, corrected on a surface for the hole's periodic images. Each functional takes the same structure, which r²SCAN+rVV10 in our DFT code relaxed, mostly from a learned potential's proposal. Each element's binding energies are tied to one measured line, so the functionals' agreement on their size shows little, and it's their changes between members that test them. The runs have a frozen core, and on our test molecules r²SCAN's 2p shifts of Al, Si, P and S were on average 6 to 7% larger than all-electron PySCF's, by up to 0.6 eV, and some metals' were off by as large a share or more. A small shift whose initial- and final-state parts nearly cancel can be off by a larger one. A member with unlike atoms of an element gives the sort that its note names. Unless the quantity names an element, that atom can be of another element from one member to the next, as the one that binds comes first. Outside metals each face has its own zero, its vacuum level, so a change of binding energy between faces includes that of their potentials, and spectra wouldn't show it as it stands. Members can differ in their site and coverage, and their own records have the known errors."], "members": [{"member": "bare Cu(111)", "note": "1s of N in triazole, bonded to H, C and N; counted from free triazole's N bonded to H, C and N; its sort is unchecked against measurements", "r²SCAN": -1.38, "RPBE": -1.61, "PBEsol": -1.44}, {"member": "bare Co(0001)", "note": "1s of N in triazole, bonded to H, C and N; counted from free triazole's N bonded to H, C and N; its sort is unchecked against measurements", "r²SCAN": -1.5, "RPBE": -1.69, "PBEsol": -1.5}, {"member": "bare Ru(0001)", "note": "1s of N in triazole, bonded to H, C and N, and to Ru of the surface; counted from free triazole's N bonded to H, C and N; its sort is unchecked against measurements", "r²SCAN": -1.99, "RPBE": -2.04, "PBEsol": -1.81}, {"member": "Ru(0001), with a quarter layer of O in hcp hollows (2×2)", "note": "1s of N in triazole, bonded to H, C and N; counted from free triazole's N bonded to H, C and N; its sort is unchecked against measurements", "r²SCAN": -1.6, "RPBE": -1.74, "PBEsol": -1.6}, {"member": "bare Mo(110)", "note": "1s of N in triazole, bonded to H, N and C, and to Mo of the surface; counted from free triazole's N bonded to H, C and N; its sort is unchecked against measurements", "r²SCAN": -2.55, "RPBE": -2.61, "PBEsol": -2.38}, {"member": "Mo(110), with half a layer of O in threefold hollows (2×1)", "note": "1s of N in triazole, bonded to H, C and N; counted from free triazole's N bonded to H, C and N; its sort is unchecked against measurements", "r²SCAN": -1.38, "RPBE": -1.56, "PBEsol": -1.43}, {"member": "bare W(110)", "note": "1s of N in triazole, bonded to H, N and C, and to W of the surface; counted from free triazole's N bonded to H, C and N; its sort is unchecked against measurements", "r²SCAN": -2.21, "RPBE": -2.3, "PBEsol": -2.13}, {"member": "bare TiN(100)", "note": "1s of N in triazole, bonded to H, C and N; counted from free triazole's N bonded to H, C and N; its sort is unchecked against measurements", "r²SCAN": -3.1, "RPBE": -3.22, "PBEsol": -3.03}, {"member": "hydroxylated α-Al₂O₃(0001), with 15.3 bridging OH per nm²", "note": "1s of N in triazole (which has no bond to the surface), bonded to H, C and N; counted from free triazole's N bonded to H, C and N", "r²SCAN": -2.18, "HSE06": -2.18, "PBEsol": -2.21}, {"member": "hydroxylated monoclinic HfO₂(-111), with 2.3 terminal OH and 2.3 bridging OH per nm²", "note": "1s of N in triazole, bonded to H, C and N; counted from free triazole's N bonded to H, C and N; its sort is unchecked against measurements", "r²SCAN": -1.1, "HSE06": -1.08, "PBEsol": -1.18}, {"member": "amorphous SiO₂ with 4.1 OH per nm²", "note": "1s of N in triazole (which has no bond to the surface), bonded to H, C and N; counted from free triazole's N bonded to H, C and N; its sort is unchecked against measurements", "r²SCAN": -0.26, "HSE06": -0.23, "PBEsol": -0.32}, {"member": "α-cristobalite SiO₂(101) with 4.9 single silanols per nm²", "note": "1s of N in triazole (which has no bond to the surface), bonded to H, C and N; counted from free triazole's N bonded to H, C and N; its sort is unchecked against measurements", "r²SCAN": -0.06, "HSE06": -0.06, "PBEsol": -0.11}, {"member": "amorphous SiO₂ with 4.1 Si–CH₃ per nm²", "note": "1s of N in triazole (which has no bond to the surface), bonded to H, C and N; counted from free triazole's N bonded to H, C and N; its sort is unchecked against measurements", "r²SCAN": -1.89, "HSE06": -1.91, "PBEsol": -1.99}, {"member": "α-cristobalite SiO₂(101) with 2.4 OSiMe₃ and 2.4 OH per nm²", "note": "1s of N in triazole (which has no bond to the surface), bonded to H, C and N; counted from free triazole's N bonded to H, C and N; its sort is unchecked against measurements", "r²SCAN": -1.39, "HSE06": -1.4, "PBEsol": -1.45}], "agreement": {"margin": 0.1, "all methods": {"on_each_member's_sign": {"agree": 13, "disagree": 0, "too_close_to_tell": 1}, "on_each_pair's_order": {"agree": 82, "disagree": 0, "too_close_to_tell": 9}}, "PBEsol against r²SCAN": {"on_each_member's_sign": {"agree": 13, "disagree": 0, "too_close_to_tell": 1}, "on_each_pair's_order": {"agree": 82, "disagree": 0, "too_close_to_tell": 9}, "mean_difference": 0.000714, "mean_absolute_difference_as_percent_of_the_mean_size": 4.4, "mean_absolute_difference_in_changes_between_members_as_percent_of_their_mean_size": 10.6}, "RPBE against r²SCAN": {"on_each_member's_sign": {"agree": 8, "disagree": 0}, "on_each_pair's_order": {"agree": 25, "disagree": 0, "too_close_to_tell": 3}, "mean_difference": -0.133, "mean_absolute_difference_as_percent_of_the_mean_size": 6.7, "mean_absolute_difference_in_changes_between_members_as_percent_of_their_mean_size": 10.8}, "HSE06 against r²SCAN": {"on_each_member's_sign": {"agree": 5, "disagree": 0, "too_close_to_tell": 1}, "on_each_pair's_order": {"agree": 15, "disagree": 0}, "mean_difference": 0.00333, "mean_absolute_difference_as_percent_of_the_mean_size": 1.2, "mean_absolute_difference_in_changes_between_members_as_percent_of_their_mean_size": 2.2}}}, {"quantity": "shift from free triazole's N bonded to 2 C, in eV", "methods_and_checks": ["Plane-wave PAW DFT in VASP 6.6.1, as the difference of total energies with and without a core hole, corrected on a surface for the hole's periodic images. Each functional takes the same structure, which r²SCAN+rVV10 in our DFT code relaxed, mostly from a learned potential's proposal. Each element's binding energies are tied to one measured line, so the functionals' agreement on their size shows little, and it's their changes between members that test them. The runs have a frozen core, and on our test molecules r²SCAN's 2p shifts of Al, Si, P and S were on average 6 to 7% larger than all-electron PySCF's, by up to 0.6 eV, and some metals' were off by as large a share or more. A small shift whose initial- and final-state parts nearly cancel can be off by a larger one. A member with unlike atoms of an element gives the sort that its note names. Unless the quantity names an element, that atom can be of another element from one member to the next, as the one that binds comes first. Outside metals each face has its own zero, its vacuum level, so a change of binding energy between faces includes that of their potentials, and spectra wouldn't show it as it stands. Members can differ in their site and coverage, and their own records have the known errors."], "members": [{"member": "bare Cu(111)", "note": "1s of N in triazole, bonded to 2 C; counted from free triazole's N bonded to 2 C; its own record has a doubt; its sort is unchecked against measurements", "r²SCAN": -0.83, "RPBE": -1.05, "PBEsol": -0.9}, {"member": "bare Co(0001)", "note": "1s of N in triazole, bonded to 2 C; counted from free triazole's N bonded to 2 C; its own record has a doubt; its sort is unchecked against measurements", "r²SCAN": -0.85, "RPBE": -1.07, "PBEsol": -0.91}, {"member": "bare Ru(0001)", "note": "1s of N in triazole, bonded to 2 C, and to Ru of the surface; counted from free triazole's N bonded to 2 C; its sort is unchecked against measurements", "r²SCAN": -1.56, "RPBE": -1.65, "PBEsol": -1.41}, {"member": "Ru(0001), with a quarter layer of O in hcp hollows (2×2)", "note": "1s of N in triazole, bonded to 2 C; counted from free triazole's N bonded to 2 C; its sort is unchecked against measurements", "r²SCAN": -0.97, "RPBE": -1.09, "PBEsol": -0.99}, {"member": "bare Mo(110)", "note": "1s of N in triazole, bonded to 2 C, and to Mo of the surface; counted from free triazole's N bonded to 2 C; its sort is unchecked against measurements", "r²SCAN": -2.18, "RPBE": -2.26, "PBEsol": -2.02}, {"member": "Mo(110), with half a layer of O in threefold hollows (2×1)", "note": "1s of N in triazole, bonded to 2 C; counted from free triazole's N bonded to 2 C; its sort is unchecked against measurements", "r²SCAN": -0.8, "RPBE": -0.97, "PBEsol": -0.87}, {"member": "bare W(110)", "note": "1s of N in triazole, bonded to 2 C, and to W of the surface; counted from free triazole's N bonded to 2 C; its sort is unchecked against measurements", "r²SCAN": -1.91, "RPBE": -2.02, "PBEsol": -1.83}, {"member": "bare TiN(100)", "note": "1s of N in triazole, bonded to 2 C; counted from free triazole's N bonded to 2 C; its own record has a doubt; its sort is unchecked against measurements", "r²SCAN": -2.49, "RPBE": -2.62, "PBEsol": -2.45}, {"member": "hydroxylated α-Al₂O₃(0001), with 15.3 bridging OH per nm²", "note": "1s of N in triazole (which has no bond to the surface), bonded to 2 C; counted from free triazole's N bonded to 2 C", "r²SCAN": -1.37, "HSE06": -1.35, "PBEsol": -1.4}, {"member": "hydroxylated monoclinic HfO₂(-111), with 2.3 terminal OH and 2.3 bridging OH per nm²", "note": "1s of N in triazole, bonded to 2 C; counted from free triazole's N bonded to 2 C; its sort is unchecked against measurements", "r²SCAN": -0.63, "HSE06": -0.6, "PBEsol": -0.7}, {"member": "amorphous SiO₂ with 4.1 OH per nm²", "note": "1s of N in triazole (which has no bond to the surface), bonded to 2 C; counted from free triazole's N bonded to 2 C; its sort is unchecked against measurements", "r²SCAN": 0.32, "HSE06": 0.32, "PBEsol": 0.29}, {"member": "α-cristobalite SiO₂(101) with 4.9 single silanols per nm²", "note": "1s of N in triazole (which has no bond to the surface), bonded to 2 C; counted from free triazole's N bonded to 2 C; its sort is unchecked against measurements", "r²SCAN": 0.45, "HSE06": 0.44, "PBEsol": 0.42}, {"member": "amorphous SiO₂ with 4.1 Si–CH₃ per nm²", "note": "1s of N in triazole (which has no bond to the surface), bonded to 2 C; counted from free triazole's N bonded to 2 C; its sort is unchecked against measurements", "r²SCAN": -1.58, "HSE06": -1.59, "PBEsol": -1.66}, {"member": "α-cristobalite SiO₂(101) with 2.4 OSiMe₃ and 2.4 OH per nm²", "note": "1s of N in triazole (which has no bond to the surface), bonded to 2 C; counted from free triazole's N bonded to 2 C; its sort is unchecked against measurements", "r²SCAN": -0.97, "HSE06": -0.97, "PBEsol": -1.03}], "agreement": {"margin": 0.1, "all methods": {"on_each_member's_sign": {"agree": 14, "disagree": 0}, "on_each_pair's_order": {"agree": 83, "disagree": 0, "too_close_to_tell": 8}}, "PBEsol against r²SCAN": {"on_each_member's_sign": {"agree": 14, "disagree": 0}, "on_each_pair's_order": {"agree": 83, "disagree": 0, "too_close_to_tell": 8}, "mean_difference": -0.00643, "mean_absolute_difference_as_percent_of_the_mean_size": 5.6, "mean_absolute_difference_in_changes_between_members_as_percent_of_their_mean_size": 9.0}, "RPBE against r²SCAN": {"on_each_member's_sign": {"agree": 8, "disagree": 0}, "on_each_pair's_order": {"agree": 23, "disagree": 0, "too_close_to_tell": 5}, "mean_difference": -0.142, "mean_absolute_difference_as_percent_of_the_mean_size": 9.8, "mean_absolute_difference_in_changes_between_members_as_percent_of_their_mean_size": 8.1}, "HSE06 against r²SCAN": {"on_each_member's_sign": {"agree": 6, "disagree": 0}, "on_each_pair's_order": {"agree": 15, "disagree": 0}, "mean_difference": 0.005, "mean_absolute_difference_as_percent_of_the_mean_size": 1.3, "mean_absolute_difference_in_changes_between_members_as_percent_of_their_mean_size": 1.9}}}, {"quantity": "shift from the substrate's own line, of a surface atom that the species has changed, in eV", "methods_and_checks": ["Plane-wave PAW DFT in VASP 6.6.1, as the difference of total energies with and without a core hole, corrected on a surface for the hole's periodic images. Each functional takes the same structure, which r²SCAN+rVV10 in our DFT code relaxed, mostly from a learned potential's proposal. Each element's binding energies are tied to one measured line, so the functionals' agreement on their size shows little, and it's their changes between members that test them. The runs have a frozen core, and on our test molecules r²SCAN's 2p shifts of Al, Si, P and S were on average 6 to 7% larger than all-electron PySCF's, by up to 0.6 eV, and some metals' were off by as large a share or more. A small shift whose initial- and final-state parts nearly cancel can be off by a larger one. A member with unlike atoms of an element gives the sort that its note names. Unless the quantity names an element, that atom can be of another element from one member to the next, as the one that binds comes first. Outside metals each face has its own zero, its vacuum level, so a change of binding energy between faces includes that of their potentials, and spectra wouldn't show it as it stands. Members can differ in their site and coverage, and their own records have the known errors."], "members": [{"member": "bare Cu(111)", "note": "2p3/2 of surface Cu bonded to 9 Cu, and to N of the species; its sort is unchecked against measurements", "r²SCAN": -0.21, "RPBE": -0.2, "PBEsol": -0.19}, {"member": "bare Co(0001)", "note": "2p3/2 of surface Co bonded to 9 Co, and to N of the species; its own record has a doubt; its sort is unchecked against measurements", "r²SCAN": -0.05, "RPBE": -0.08, "PBEsol": -0.08}, {"member": "bare Ru(0001)", "note": "3d5/2 of surface Ru bonded to 9 Ru, and to N of the species; its sort is unchecked against measurements", "r²SCAN": -0.18, "RPBE": -0.17, "PBEsol": -0.15}, {"member": "Ru(0001), with a quarter layer of O in hcp hollows (2×2)", "note": "3d5/2 of surface Ru bonded to 9 Ru, and to N of the species; its sort is unchecked against measurements", "r²SCAN": -0.26, "RPBE": -0.24, "PBEsol": -0.22}, {"member": "bare Mo(110)", "note": "3d5/2 of surface Mo bonded to 10 Mo, and to N and C of the species; its sort is unchecked against measurements", "r²SCAN": 0.06, "RPBE": 0.03, "PBEsol": 0.03}, {"member": "Mo(110), with half a layer of O in threefold hollows (2×1)", "note": "3d5/2 of surface Mo bonded to O and 10 Mo, and to N of the species; its sort is unchecked against measurements", "r²SCAN": 0.31, "RPBE": 0.25, "PBEsol": 0.26}, {"member": "bare W(110)", "note": "4f7/2 of surface W bonded to 10 W, and to N and C of the species; its sort is unchecked against measurements", "r²SCAN": 0.08, "RPBE": 0.08, "PBEsol": 0.08}, {"member": "bare TiN(100)", "note": "2p3/2 of surface Ti bonded to 5 N, and to N of the species; its sort is unchecked against measurements", "r²SCAN": 0.12, "RPBE": 0.08, "PBEsol": 0.08}, {"member": "hydroxylated monoclinic HfO₂(-111), with 2.3 terminal OH and 2.3 bridging OH per nm²", "note": "4f7/2 of surface Hf bonded to 6 O, and to N of the species; its sort is unchecked against measurements", "r²SCAN": 0.11, "HSE06": 0.12, "PBEsol": 0.11}], "agreement": {"margin": 0.1, "all methods": {"on_each_member's_sign": {"agree": 5, "disagree": 0, "too_close_to_tell": 4}, "on_each_pair's_order": {"agree": 26, "disagree": 0, "too_close_to_tell": 10}}, "PBEsol against r²SCAN": {"on_each_member's_sign": {"agree": 5, "disagree": 0, "too_close_to_tell": 4}, "on_each_pair's_order": {"agree": 26, "disagree": 0, "too_close_to_tell": 10}, "mean_difference": -0.00667, "mean_absolute_difference_as_percent_of_the_mean_size": 17.4, "mean_absolute_difference_in_changes_between_members_as_percent_of_their_mean_size": 17.6}, "RPBE against r²SCAN": {"on_each_member's_sign": {"agree": 4, "disagree": 0, "too_close_to_tell": 4}, "on_each_pair's_order": {"agree": 21, "disagree": 0, "too_close_to_tell": 7}, "mean_difference": -0.015, "mean_absolute_difference_as_percent_of_the_mean_size": 15.7, "mean_absolute_difference_in_changes_between_members_as_percent_of_their_mean_size": 14.7}}}, {"quantity": "N 1s binding energy from the clean face's vacuum level, in eV", "methods_and_checks": ["Plane-wave PAW DFT in VASP 6.6.1, as the difference of total energies with and without a core hole, corrected on a surface for the hole's periodic images. Each functional takes the same structure, which r²SCAN+rVV10 in our DFT code relaxed, mostly from a learned potential's proposal. Each element's binding energies are tied to one measured line, so the functionals' agreement on their size shows little, and it's their changes between members that test them. The runs have a frozen core, and on our test molecules r²SCAN's 2p shifts of Al, Si, P and S were on average 6 to 7% larger than all-electron PySCF's, by up to 0.6 eV, and some metals' were off by as large a share or more. A small shift whose initial- and final-state parts nearly cancel can be off by a larger one. A member with unlike atoms of an element gives the sort that its note names. Unless the quantity names an element, that atom can be of another element from one member to the next, as the one that binds comes first. Outside metals each face has its own zero, its vacuum level, so a change of binding energy between faces includes that of their potentials, and spectra wouldn't show it as it stands. Members can differ in their site and coverage, and their own records have the known errors."], "members": [{"member": "hydroxylated α-Al₂O₃(0001), with 15.3 bridging OH per nm²", "note": "1s of N in triazole (which has no bond to the surface), bonded to H, C and N", "r²SCAN": 405.46, "HSE06": 405.5, "PBEsol": 405.49}, {"member": "hydroxylated monoclinic HfO₂(-111), with 2.3 terminal OH and 2.3 bridging OH per nm²", "note": "1s of N in triazole, bonded to C and N, and to Hf of the surface; its sort is unchecked against measurements", "r²SCAN": 405.43, "HSE06": 405.52, "PBEsol": 405.49}, {"member": "amorphous SiO₂ with 4.1 OH per nm²", "note": "1s of N in triazole (which has no bond to the surface), bonded to C and N; its sort is unchecked against measurements", "r²SCAN": 405.99, "HSE06": 406.04, "PBEsol": 406.07}, {"member": "α-cristobalite SiO₂(101) with 4.9 single silanols per nm²", "note": "1s of N in triazole (which has no bond to the surface), bonded to H, C and N; its sort is unchecked against measurements", "r²SCAN": 407.58, "HSE06": 407.62, "PBEsol": 407.59}, {"member": "amorphous SiO₂ with 4.1 Si–CH₃ per nm²", "note": "1s of N in triazole (which has no bond to the surface), bonded to H, C and N; its sort is unchecked against measurements", "r²SCAN": 405.75, "HSE06": 405.77, "PBEsol": 405.71}, {"member": "α-cristobalite SiO₂(101) with 2.4 OSiMe₃ and 2.4 OH per nm²", "note": "1s of N in triazole (which has no bond to the surface), bonded to C and N; its sort is unchecked against measurements", "r²SCAN": 404.9, "HSE06": 404.94, "PBEsol": 404.98}]}, {"quantity": "C 1s binding energy from the clean face's vacuum level, in eV", "methods_and_checks": ["Plane-wave PAW DFT in VASP 6.6.1, as the difference of total energies with and without a core hole, corrected on a surface for the hole's periodic images. Each functional takes the same structure, which r²SCAN+rVV10 in our DFT code relaxed, mostly from a learned potential's proposal. Each element's binding energies are tied to one measured line, so the functionals' agreement on their size shows little, and it's their changes between members that test them. The runs have a frozen core, and on our test molecules r²SCAN's 2p shifts of Al, Si, P and S were on average 6 to 7% larger than all-electron PySCF's, by up to 0.6 eV, and some metals' were off by as large a share or more. A small shift whose initial- and final-state parts nearly cancel can be off by a larger one. A member with unlike atoms of an element gives the sort that its note names. Unless the quantity names an element, that atom can be of another element from one member to the next, as the one that binds comes first. Outside metals each face has its own zero, its vacuum level, so a change of binding energy between faces includes that of their potentials, and spectra wouldn't show it as it stands. Members can differ in their site and coverage, and their own records have the known errors."], "members": [{"member": "hydroxylated α-Al₂O₃(0001), with 15.3 bridging OH per nm²", "note": "1s of C in triazole (which has no bond to the surface), bonded to H and 2 N; the mean of 1 at 290.84 and 1 at 291.27 in r²SCAN", "r²SCAN": 291.06, "HSE06": 291.15, "PBEsol": 291.04}, {"member": "hydroxylated monoclinic HfO₂(-111), with 2.3 terminal OH and 2.3 bridging OH per nm²", "note": "1s of C in triazole, bonded to H and 2 N; the mean of 1 at 291.63 and 1 at 292.09 in r²SCAN; its sort is unchecked against measurements", "r²SCAN": 291.86, "HSE06": 292.0, "PBEsol": 291.8}, {"member": "amorphous SiO₂ with 4.1 OH per nm²", "note": "1s of C in triazole (which has no bond to the surface), bonded to H and 2 N; the mean of 1 at 292.35 and 1 at 292.88 in r²SCAN; its sort is unchecked against measurements", "r²SCAN": 292.61, "HSE06": 292.7, "PBEsol": 292.58}, {"member": "α-cristobalite SiO₂(101) with 4.9 single silanols per nm²", "note": "1s of C in triazole (which has no bond to the surface), bonded to H and 2 N; the mean of 1 at 292.54 and 1 at 292.97 in r²SCAN; its sort is unchecked against measurements", "r²SCAN": 292.75, "HSE06": 292.86, "PBEsol": 292.72}, {"member": "amorphous SiO₂ with 4.1 Si–CH₃ per nm²", "note": "1s of C in triazole (which has no bond to the surface), bonded to H and 2 N; the mean of 1 at 290.49 and 1 at 291.04 in r²SCAN; its sort is unchecked against measurements", "r²SCAN": 290.76, "HSE06": 290.83, "PBEsol": 290.7}, {"member": "α-cristobalite SiO₂(101) with 2.4 OSiMe₃ and 2.4 OH per nm²", "note": "1s of C in triazole (which has no bond to the surface), bonded to H and 2 N; the mean of 1 at 291.23 and 1 at 291.71 in r²SCAN; its sort is unchecked against measurements", "r²SCAN": 291.47, "HSE06": 291.56, "PBEsol": 291.44}], "agreement": {"margin": 0.1, "all methods": {"on_each_member's_sign": {"agree": 6, "disagree": 0}, "on_each_pair's_order": {"agree": 15, "disagree": 0}}, "HSE06 against r²SCAN": {"on_each_member's_sign": {"agree": 6, "disagree": 0}, "on_each_pair's_order": {"agree": 15, "disagree": 0}, "mean_difference": 0.0983, "mean_absolute_difference_as_percent_of_the_mean_size": 0.0, "mean_absolute_difference_in_changes_between_members_as_percent_of_their_mean_size": 2.7}, "PBEsol against r²SCAN": {"on_each_member's_sign": {"agree": 6, "disagree": 0}, "on_each_pair's_order": {"agree": 15, "disagree": 0}, "mean_difference": -0.0383, "mean_absolute_difference_as_percent_of_the_mean_size": 0.0, "mean_absolute_difference_in_changes_between_members_as_percent_of_their_mean_size": 1.9}}}]}